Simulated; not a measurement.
{"formula": "Ag3Co(NH3)2(CN)6", "space_group": "C2/c", "property": "relaxed structure and formation energy", "method": {"name": "r²SCAN+rVV10", "program": "dft", "known_error": "On molecular and organic crystals with hydrogen in our tests, none with a Hubbard U, it put 14 formation energies 0.1 eV per atom below their measured enthalpies, and made volumes 5% too small, on average. Its competing phases and elements may have used any of our builds. Put on one zero, their energies agreed within 0.13 meV per atom in nine of ten, but about one magnetic run in fifty ended in another state."}, "notes": ["DFT took every step of the relaxation. No distortion of lower symmetry was looked for, except any that an order of spins or orbitals brings, so the crystal may be unstable against one.", "The hull is built from a list of measured and predicted phases of these elements, in the same method. Most of those were relaxed by a learned potential and then loosely by DFT, which in a few left the potential's cell as it was.", "In our tests the cohesive energies of 22 transition metals missed by 0.4 eV per atom on average, and a compound carries its elements' errors in proportion.", "The formation energy leaves out zero-point energy, which matters with so much hydrogen, and in our tests those of compounds rich in N–H bonds lay 0.06 to 0.19 eV per atom below their measured enthalpies.", "A label such as Ag1 counts that element's sites, in the structure's order.", "The gap in r²SCAN+rVV10 is typically 20 to 30% too narrow, by our tests.", "r²SCAN puts the magnetic metals Cr, Fe and Co too low in energy beside many of their compounds, so this crystal's energy above the hull may be too high."], "values": {"formation_energy_eV_per_atom": 0.111, "energy_above_hull_meV_per_atom": 259, "cohesive_energy_eV_per_atom": 4.6, "band_gap_eV": 3.15, "gap_is_direct": false, "least_direct_gap_eV": 3.24, "density_g_per_cm3": 2.86, "volume_Å3_per_atom": 13.84, "magnetic_order": "none", "dimensions_of_bonding": 3, "is_polar": false, "nearest_neighbours_Å": {"N–H": 1.02, "C–N": 1.16, "Co–C": 1.86, "Ag–N": 2.11}, "neighbours": {"Ag1": "2 N at 2.13 Å (174° apart) and 2 Ag at 3.09 Å", "Ag2": "4 N (3 at 2.11 to 2.31 and 1 at 2.88 Å) and 2 Ag at 2.92 and 3.09 Å [AgN₄, with angles of 87 to 152°]", "Co": "6 C (4 at 1.86 and 2 at 1.87 Å) [CoC₆ octahedron]", "C1, C2 and C3": "1 N at 1.16 Å and 1 Co at 1.86 to 1.87 Å (N–C–Co 176 to 179°)", "N1 and N3": "1 C at 1.16 Å and 1 Ag at 2.12 to 2.31 Å (C–N–Ag 133 to 169°)", "N2": "1 C at 1.16 Å and 2 Ag at 2.11 and 2.88 Å", "N4": "3 H at 1.02 Å and 1 Ag at 2.13 Å", "H1": "1 N at 1.02 Å, facing 1 N at 2.76 Å (N–H···N 140°, beyond van der Waals contact)", "H2": "1 N at 1.02 Å, facing 1 N at 2.27 Å (N–H···N 154°)", "H3": "1 N at 1.02 Å, facing 1 N at 2.52 Å (N–H···N 160°)"}, "shortest_distances_of_other_pairs_Å": {"Ag–C": 3.21}, "lowest_mixture_of_other_formulas": [{"formula": "C3H6N6", "space_group": "P2_1/c", "share_of_atoms": 0.625, "formation_energy_eV_per_atom": -0.23}, {"formula": "Ag", "share_of_atoms": 0.125}, {"formula": "C", "share_of_atoms": 0.125}, {"formula": "N2", "space_group": "P4_2/mnm", "share_of_atoms": 0.083, "formation_energy_eV_per_atom": -0.047, "structure_is_from": "the Materials Project"}, {"formula": "Co", "share_of_atoms": 0.042}], "energy_above_that_mixture_meV_per_atom": 259}, "measured": ["The calculation began from the structure of COD 7222939 (Zeitschrift für Naturforschung B 43, 1589, 1988).", "Measured: volume 14.94 Å³/atom (diffraction)."], "structure": {"cell": {"a": 7.092, "b": 13.251, "c": 14.508, "beta": 102.9}, "sites": [["Ag", "4e", 0, 0.0668, 0.25], ["Ag", "8f", 0.1979, 0.4248, 0.3063], ["Co", "4c", 0.25, 0.25, 0], ["C", "8f", -0.0085, 0.2163, 0.9519], ["C", "8f", 0.1962, 0.3129, 0.1063], ["C", "8f", 0.2128, 0.3713, 0.9339], ["N", "8f", 0.1675, 0.1935, 0.5814], ["N", "8f", 0.1743, 0.3537, 0.1739], ["N", "8f", 0.1907, 0.4468, 0.8923], ["N", "8f", 0.1961, 0.0753, 0.384], ["H", "8f", 0.155, 0.0324, 0.4341], ["H", "8f", 0.2893, 0.3525, 0.5911], ["H", "8f", 0.1696, 0.4488, 0.6199]], "relaxed_in": "r²SCAN+rVV10", "before_relaxation": {"source": "a measured one from the Crystallography Open Database", "space_group": "C2/c", "cell": {"a": 7.721, "b": 13.479, "c": 14.052, "beta": 101.25}, "sites": [["Ag", "4e", 0, 0.0873, 0.25], ["Ag", "8f", 0.1771, 0.4114, 0.3226], ["Co", "4c", 0.25, 0.25, 0], ["C", "8f", 0.016, 0.2073, 0.9525], ["C", "8f", 0.1806, 0.3149, 0.1056], ["C", "8f", 0.2062, 0.3673, 0.9246], ["N", "8f", 0.1251, 0.1824, 0.5813], ["N", "8f", 0.1416, 0.3539, 0.1703], ["N", "8f", 0.1795, 0.4383, 0.8808], ["N", "8f", 0.2106, 0.0862, 0.376], ["H", "8f", 0.166, 0.1082, 0.4316], ["H", "8f", 0.1968, 0.3701, 0.6346], ["H", "8f", 0.2438, 0.4799, 0.6129]]}}, "notes_on_the_results": {"notes": ["Its volume ends 7% smaller and its cell's a ends 8% shorter than in the measured structure from which it began.", "Through its 2 N, Ag1 shares no corner. Through its 4 N, Ag2 shares an edge with 1 Ag. That count leaves out Co and C.", "The formation energy is relative to fcc Ag, ferromagnetic fcc Co (lower in r²SCAN+rVV10 than its usual form), graphite, N₂ molecules and H₂ molecules.", "No moments survive from a start with parallel spins.", "The band gap is indirect, from the zone-boundary point k = (0.5, 0.5, −0.5) to the zone-boundary point k = (0, 1, 0). The least direct gap lies at the zone-boundary point k = (0.5, 0.5, −0.5). Here k is in the reciprocal axes of the conventional cell."]}, "run_times": {"relaxation_and_ground_state": ["The learned potential PET-OMat, first guess at the structure, which DFT may not use (48 atoms): 19 s on 4 vCPUs (AMD EPYC).", "r²SCAN+rVV10 single point, 6 runs (48 atoms): from 14 s (12 k-points, spin-polarised) to 20 s (75 k-points) on 16 vCPUs (AMD EPYC), summing to 1.8 min.", "r²SCAN+rVV10 relaxation, 5 runs (48 atoms): from 11 s (12 k-points, 2 steps) to 48 s (12 k-points, 14 steps) on 16 vCPUs (AMD EPYC), summing to 2.0 min.", "r²SCAN+rVV10 single point with band energies, 2 runs (48 atoms, 16 k-points): 21 s (bands at 41 k-points) and 37 s (bands at 69 k-points) on 16 vCPUs (AMD EPYC).", "Together these used 77 vCPU-minutes."]}}